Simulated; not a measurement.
{"formula": "Ti2Co3Ni", "space_group": "R-3m", "property": "Bader charges", "method": {"name": "r²SCAN, with Bader's analysis of the density", "program": "our DFT code", "known_error": "In our tests on over 100 crystals, our DFT code's and VASP's mean charges of an element differed by 0.01 e in the median, and by about 0.3 e at most, in perchlorates, where our DFT code's match a calculation with all the electrons."}, "notes": ["A Bader charge is not an oxidation state: in a salt it's usually smaller, and in an alloy it also counts how the atoms share the space.", "Our own script averages the atoms' charges, and gives any maximum of the density on a bond between two like atoms of a non-metal or metalloid to those atoms.", "Electrons between the atoms, as in an electride, count as an atom's unless the density has a maximum there.", "The remaining notes are on the crystal's structure and ground state.", "r²SCAN puts the magnetic metals Cr, Fe and Co too low in energy beside many of their compounds, so one that has been made can seem unstable, most of all where that element is among its competing phases.", "r²SCAN can give a metal moments that are too large, or that the real one lacks, and can choose the wrong order."], "structure": {"cell": {"a": 4.66, "c": 11.93}, "sites": [["Ti", "6c", 0, 0, 0.3791], ["Co", "9d", 0.5, 0, 0.5], ["Ni", "3a", 0, 0, 0]], "relaxed_in": "r²SCAN", "starting_structure": "a calculated one from the Alexandria database"}, "values": {"mean_charges_e": {"Ti": 1.34, "Co": -0.61, "Ni": -0.83}, "mean_basin_volumes_Å3": {"Ti": 10.4, "Co": 13.4, "Ni": 13.8}}, "ground_state": {"method": "r²SCAN", "program": "our DFT code", "energy_above_hull_meV_per_atom": 72, "magnetic_order": "ferrimagnetic"}, "run_times": {"this_property": ["Our DFT code, r²SCAN single point with Bader charges (6 atoms, 11×11×11 k-mesh, spin-polarised): 47 s on 4 vCPUs (AMD EPYC)."]}}